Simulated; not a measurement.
{"property": "migration barrier, by several methods", "host": "LaAlO3", "host_structure": "rhombohedral", "defect": "interstitial H", "charge": 1, "unpaired_electrons": 0, "definition": "The highest point of the lowest path that was found on which the guest can travel without end in at least one direction, counted from the defect's lowest form (a form is a relaxed local minimum), at a fixed charge and spin. As for diffusion in equilibrium, the path needn't pass through that form, though a guest that starts there has to get out of it first. The guest may take a host atom's site while that atom stays beside it (within 3.3 Å for the lowest form, unless the path has a lower one, and about 4.7 Å on the way, or 0.3 Å more in the larger cell). It leaves out the energy to form the defect, and any trapping at others. That path is r²SCAN's, for travel in all three dimensions, to within about 0.05 eV. A rough first look in r²SCAN tried the charges +1 and −1. This one was taken as the lowest of those over part of the gap. It needn't be the stable one at a given Fermi level.", "in_every_method": "The structures are r²SCAN's, in fixed supercells on the host's r²SCAN lattice, and the other methods' values are at those. A method shares the doubts of those that it builds on. There is no zero-point, thermal or spin–orbit term, and the two functionals have no added dispersion term. The values are for supercells with no spin polarisation, and a state with opposite moments on two parts of the defect can be lower. A charged cell has a uniform background, and no correction, which would nearly cancel in a barrier.", "check_against_measurements": "The only measured barriers of interstitials in oxides were of H, Li and He in TiO₂, SnO₂ and In₂O₃. The methods agreed far better with each other than with those. The search can miss a lower form or path, which no later method would mend, and a measured barrier can include trapping or be along a harder direction.", "methods": [{"method": "r²SCAN", "program": "dft", "how": "Plane-wave PAW DFT, on the host's r²SCAN lattice, with the supercell fixed and all atoms free. Forms were relaxed from many starts and joined by climbing-image elastic bands, in r²SCAN at 420 eV, in 80 sites with one mean-value k-point. The search then went on from its low forms and hops in 270 sites with the Γ point. In all it took 84 relaxations and 92 bands in r²SCAN. r²SCAN's barrier is from single points on the deciding structures, at 520 eV with one mean-value k-point. Those runs were made earlier, and aren't among the times below.", "known_error": "It missed 5 measured barriers in oxides by 0.42 eV on average (at worst 1.16 too low).", "barrier_eV": 0.21}, {"method": "HSE06", "program": "dft", "how": "r²SCAN's value, plus the change from r²SCAN to HSE06 in self-consistent single points, in 80 sites at 520 eV with one mean-value k-point.", "known_error": "It missed 5 measured barriers in oxides by 0.44 eV on average (at worst 1.17 too low).", "barrier_eV": 0.21}, {"method": "RPA+ on r²SCAN's orbitals", "program": "dft", "how": "r²SCAN's value, plus the change from r²SCAN to exact exchange with random-phase correlation and a local short-range correction, evaluated once on r²SCAN's orbitals. That is for the whole cell of 80 sites at 500 eV, without the cores' correlation, at the one k-point (½, ½, 0).", "known_error": "It missed 5 measured barriers in oxides by 0.47 eV on average (at worst 1.16 too low). Another k-point moved its change by up to 0.24 eV in a test with a small gap, and by 0.03 or less in four others.", "barrier_eV": 0.22, "each_run_with_its_scf": ["11.6 minutes on 32 vCPUs, with 19 GiB", "11.9 minutes on 32 vCPUs, with 19 GiB"]}, {"method": "RPA+ on HSE06's orbitals", "program": "dft", "how": "HSE06's value, plus the change from HSE06 to exact exchange with random-phase correlation and a local short-range correction, evaluated once on HSE06's orbitals. That is for the whole cell of 80 sites at 500 eV, without the cores' correlation, at the one k-point (½, ½, 0).", "known_error": "It missed 5 measured barriers in oxides by 0.47 eV on average (at worst 1.16 too low). Other k-points moved its change by up to 0.05 eV in five hops in Si and Ge.", "barrier_eV": 0.21, "each_run_with_its_scf": ["16.6 minutes on 32 vCPUs, with 28 GiB", "16.4 minutes on 32 vCPUs, with 27 GiB"]}, {"method": "CCSD(T) embedded in RPA+", "program": "dft", "how": "The value in RPA+ on HSE06's orbitals, plus the change when coupled cluster with singles, doubles and perturbative triples replaces it for 56 electrons on and around 1 H, 5 O, 4 Al and 2 La, in the same cell and at the same k-point. It keeps about 8 to 11 virtual natural orbitals for each occupied one, with an MP2 correction for more. The rest of the crystal stays in RPA+.", "known_error": "It missed 5 measured barriers in oxides by 0.46 eV on average (at worst 1.13 too low). A larger region or more virtual orbitals moved it by up to 0.03 eV in five simple closed-shell hops.", "barrier_eV": 0.23, "each_run_with_its_scf_and_rpa": ["41.0 minutes on 32 vCPUs, with 34 GiB", "37.5 minutes on 32 vCPUs, with 34 GiB"]}], "warnings_in_those_runs": {"correlation_precision": "With these settings, the correlated method runs partly below double precision."}, "structures": {"about": "r²SCAN's places in the smaller cell, in Å, of the atoms near the change, at the minimum and then at the saddle, where like atoms are paired by nearness. The saddle needn't lie beside the minimum, so the arrows needn't show a single hop, and an atom's periodic image may be nearer to the guest than the place that is shown. A star marks CCSD(T)'s region.", "unit_cell_ang": [[5.368, 0.0, 0.0], [-2.684, 4.649, 0.0], [0.0, 0.0, 13.11]], "supercell_ang": [[5.368, 3.099, 8.74], [-5.368, 3.099, 8.74], [0.0, -6.198, 8.74]], "atoms": ["H* 0.00 0.00 0.00 → 0.22 -0.04 -0.46", "O* 2.56 -0.61 -0.48 → 2.30 -0.50 -0.67", "O* -0.14 -0.64 -0.73 → -0.38 -0.77 -0.56", "O* -0.28 1.06 -2.80 → -0.07 0.96 -2.58", "O* 0.94 0.32 1.42 → 1.02 0.31 1.47", "Al* 1.25 -1.40 0.60 → 1.24 -1.39 0.63", "Al* -1.60 0.28 -1.69 → -1.62 0.28 -1.70", "Al* 1.14 1.79 -3.83 → 1.15 1.79 -3.81", "Al* 3.83 0.24 -1.64 → 3.81 0.25 -1.64", "O* -1.37 1.69 -0.44 → -1.44 1.68 -0.43", "La* 1.23 1.93 -0.59 → 1.23 1.98 -0.56", "La* -1.64 0.26 1.73 → -1.57 0.26 1.68", "La -1.56 -2.88 -0.53 → -1.59 -2.95 -0.54", "La 1.20 -1.32 -2.79 → 1.17 -1.32 -2.78", "O -0.26 -2.04 1.55 → -0.06 -2.13 1.76", "La -1.55 0.25 -4.93 → -1.55 0.25 -4.93", "La 3.86 -2.87 -0.55 → 3.84 -2.87 -0.55", "La -1.54 3.35 -2.74 → -1.54 3.37 -2.74", "La 3.85 0.25 1.63 → 3.86 0.27 1.65", "O -2.80 -0.56 -0.49 → -3.02 -0.48 -0.69", "O 1.29 -2.94 -0.43 → 1.24 -2.94 -0.41", "O -1.67 -1.22 -2.83 → -1.64 -1.21 -2.86", "O -0.12 2.51 -5.06 → -0.30 2.42 -4.86", "O 2.41 1.08 -2.59 → 2.60 1.18 -2.75", "O 5.25 -0.60 -0.68 → 5.03 -0.67 -0.51", "O 1.25 0.19 -4.84 → 1.20 0.19 -4.83", "O 3.74 -1.24 -2.82 → 3.77 -1.24 -2.82", "O -2.97 1.14 -2.58 → -2.79 1.23 -2.76", "O 1.05 3.40 -2.80 → 1.10 3.41 -2.80", "O 2.44 -1.97 1.84 → 2.64 -1.90 1.66", "O 3.92 1.74 -0.47 → 3.86 1.75 -0.46", "O -0.26 2.70 1.80 → -0.11 2.75 1.65"]}, "run_times": ["r²SCAN single point, in the DFT code, 2 runs (81 atoms): 10 to 11 s each on 16 vCPUs (AMD EPYC).", "HSE06 single point, in the DFT code, 2 runs (81 atoms): 35 to 38 s each on 16 vCPUs (AMD EPYC).", "RPA+ single point on r²SCAN's orbitals, in the DFT code, 2 runs (81 atoms): 694 to 717 s each on 32 vCPUs (AMD EPYC).", "RPA+ single point on HSE06's orbitals, in the DFT code, 2 runs (81 atoms): 984 to 1,001 s each on 32 vCPUs (AMD EPYC).", "CCSD(T) within RPA+ single point on HSE06's orbitals, in the DFT code, 2 runs (81 atoms): 2,253 to 2,464 s each on 32 vCPUs (AMD EPYC)."]}